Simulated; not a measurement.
{"kind": "the pinning of a ferroelectric domain wall by a point defect", "material": "Hf₀.₅Zr₀.₅O₂ (ordered, in planes that alternate along c)", "phase": "the polar orthorhombic phase (Pca2₁), with its long axis a, its polar and spacer layers of oxygen stacked along b, and its polar axis c. Its non-polar parent is taken as the cubic fluorite", "condition": "on its own relaxed lattice", "wall": "180° wall on (010), with the tetragonal pattern reversed and the polar layers in register, which is locally Pbca", "domains": "B is A under the operation (a,b,−c) about a cation's site of the cubic fluorite. The tetragonal pattern is the oxygen columns' alternating shift along a.", "route": "As the wall moves, the threefold oxygens pass through the cations' plane, into the next tetrahedron along c. A layer that is half switched shears towards the monoclinic phase, and isn't counted as a form of this wall.", "defect": "Al in place of Hf paired with a vacancy of O, with a charge of +1", "site": "at (0, 0, 0) and (−0.25, −0.25, −0.25) of the non-polar parent's cell. The oxygen's site has 3 cation neighbours in A and 3 in B", "method": "Plane-wave PAW DFT at 0 K, with no applied field and no zero-point energy, in our DFT code, whose builds are named with the runs below. The main method is r²SCAN+rVV10, on whose forces the structures were relaxed. The periodic cell has 168 sites and two walls, and is 35 Å long. Its vectors are held at the clean cell's, midway through a step. The defect repeats every 7.3 Å along the wall, one to 53 Å², and every energy is for that area. A uniform background balances its charge, with no correction. Its images make a charged sheet, whose field can attract a wall that is more polarisable than a domain. One wall was put at 4 places, 5.0 Å apart. At each, the defect began on its own site, wherever the switching had carried that, and its diffusion wasn't searched. Deep in a domain the defect lies 12.0 Å or more from either wall. Each time DFT relaxed it, the learned potential PET-MAD then relaxed 11 shaken copies, and DFT tried the lowest other forms that it found, and those from the wall's other places, if any. PET-MAD also relaxed up to 23 starts each time with one nearby oxygen moved by about 1 Å. DFT tried up to three low forms from those, and any like forms from the other places, short of a hop, which lowered 2 of the 6 structures, by up to 0.02 eV. Switching carries one part of the defect along, and a wall that leaves it behind wasn't calculated. A wall's stated distance leaves out any slide or lean of under a fifth of a step. At its lowest place, the host's moves and any empty site count from a clean cell whose wall lies only about there, which can shift them by 0.1 Å or more. A climbing elastic band joins each place to the next. It began on the clean wall's path, and on another too where PET-MAD found a lower one from other orders of the moving rows. The values in r²SCAN, PBEsol, LDA and HSE06 are single points on the main method's structures, stretched to each one's own lattice, which tend to agree better than separate relaxations would. Our DFT code's energies are on a shifted 2×2×1 k-mesh, at a cutoff of 540 eV (510 in HSE06). Its search for lower electronic states was on for each of those points, which were closed shells, without spin.", "numerical_checks": "For 55 cases in AlN, GaN and ZnO, a cell of 1.5 or 2 times the area, with longer columns, changed 54 bindings by 0.012 eV on average (7% of their mean size, and 0.15 eV at most, though some under 0.04 eV rose by half or more), and one by 0.22 eV, or 46% (GaN's N vacancy with a charge of +3, which took another form in the wider cell). But the barrier through the defect, less the clean wall's, fell in 46 of the 47 that have one, on average by about 100% of its mean size, and in nine enough to change its sign. For three defects in PbTiO₃, at 2.25 times the area, those two changes were 27% and 87%. For six at HfO₂'s Pbca wall, at twice the area, they were 7% and 104%, and for a charged vacancy the second changed sign. At another of HfO₂'s (010) walls three bindings fell by 8 to 38%, most for a charged vacancy that had held the wall partway through a step. So barriers, and such bindings, hold only for the cell that is named. Other walls of fluorites, and the niobates, hadn't been compared so. In 16 cases VASP's bindings on the same structures differed by 4% on average. Three times as many shaken copies changed none of 15 defects in AlN, HfO₂ and PbTiO₃ by over 1 meV, but shakes can miss a lower form altogether. Only fluorites can have had such starts, and the method says if they did. ", "lab_check": "No measured wall energy, barrier or binding energy was found for HfO₂ or ZrO₂, so these values are unchecked. Of the first twelve 180° walls calculated in Hf₀.₅Zr₀.₅O₂, the main method's lowest is the one that is locally Pbca, which is the one that has been imaged (PMC8814215). That is a weak test, since earlier calculations agree. A preprint's line scans find more La at two of HfO₂'s walls than in the domains (arXiv:2603.15041), and our mark, set beforehand, was that La paired with a vacancy binds by over 0.05 eV at more than half of the walls. It does so at four of the six that were calculated, one of them by only 0.07 eV, and the other two give no binding, since the vacancy hops. That too is weak, as it tests only a sign, and our rule for telling a hop was settled after those runs.", "doubts": ["Some of these results are doubtful; see the notes after them."], "frame": "The wall lies in the xy plane, with the domain A above it and B below, and a step moves it upwards, so that B grows. From the non-polar parent, A's cations are shifted against its anions towards +x, and B's towards −x, and at a 90° wall both towards +z as well. A row is a line of atoms along x.", "energy_deep_in_B_less_that_deep_in_A_eV": {"r²SCAN+rVV10": 0.32, "r²SCAN": 0.257, "PBEsol": 0.255, "LDA": 0.292, "HSE06": 0.221}, "clean_wall's_barrier_eV": {"r²SCAN+rVV10": 0.743, "r²SCAN": 0.774, "PBEsol": 0.729, "LDA": 0.766, "HSE06": 0.849}, "as_the_wall_passes": {"states": ["defect deep in A", "wall 8.2 Å below the pair's middle", "top of band 1", "wall 3.2 Å below the pair's middle", "top of band 2", "wall 1.9 Å above the pair's middle, after a hop", "top of band 3", "wall 6.9 Å above the pair's middle, in a changed form", "defect deep in B, in a changed form"], "energies_eV": {"r²SCAN+rVV10": [0.0, 0.069, 1.331, 0.471, 0.919, -0.386, 0.643, 0.34, 0.32], "r²SCAN": [0.0, 0.069, 1.356, 0.462, 0.859, -0.391, 0.635, 0.281, 0.257], "PBEsol": [0.0, 0.062, 1.204, 0.378, 0.797, -0.414, 0.542, 0.269, 0.255], "LDA": [0.0, 0.062, 1.288, 0.423, 0.915, -0.397, 0.559, 0.303, 0.292], "HSE06": [0.0, 0.068, 1.445, 0.474, 0.839, -0.39, 0.613, 0.245, 0.221]}}, "in_r²SCAN+rVV10": {"clean_wall_energy_mJ_per_m2": -31, "single_domain": {"lattice_Å": {"a": 5.251, "b": 5.039, "c": 5.063}, "change_of_polarisation_as_the_wall_passes_by_Berry_phases_µC_per_cm2": 134.4}, "deep_in_A": {"Al in place of Hf": {"distances_to_the_nearest_counter_ions_Å": [1.83, 1.84, 1.84, 1.86, 2.42, 2.52, 2.75, 3.51], "Bader_charge": 2.59}, "a vacancy of O": {"distances_of_the_nearest_counter_ions_from_the_empty_site_Å": [2.16, 2.25, 2.41, 3.09]}, "from_the_first_part_to_the_second_Å": [-1.82, -1.88, -1.66], "furthest_move_of_a_host_atom": "O, by 0.91 Å"}, "deep_in_B": {"Al in place of Hf": {"distances_to_the_nearest_counter_ions_Å": [1.8, 1.82, 1.82, 1.83, 2.6, 2.72, 3.1, 3.34], "Bader_charge": 2.57}, "a vacancy of O": {"distances_of_the_nearest_counter_ions_from_the_empty_site_Å": [2.19, 2.32, 2.42, 3.21]}, "from_the_first_part_to_the_second_Å": [1.38, 2.95, -2.11], "furthest_move_of_a_host_atom": "O, by 1.41 Å"}, "at_the_lowest_of_the_wall's_places": {"note": "The defect has left its named site here."}}, "from_the_last_filled_level_to_the_first_empty_one_on_the_k-mesh_deep_in_A_deep_in_B_and_at_the_lowest_place_eV": {"about": "The charged sheet bends the bands across this cell, which can narrow these by 1 eV or more, and in a squat cell its images can widen them. So they're neither the crystal's gap nor a lone defect's level.", "r²SCAN+rVV10": [4.1, 4.09, 4.13], "HSE06": [5.17, 5.18, 5.19], "with_the_walls_and_no_defect": {"r²SCAN+rVV10": 4.6, "HSE06": 5.72}}, "structure_in_r²SCAN+rVV10": {"about": "The atoms within 3.9 Å of the first-named part of the defect at the lowest of the wall's places, in Å from it. It has hopped there, and a vacancy's centre is still its old site.", "atoms": ["Al 0.000 0.000 0.000", "O 1.635 0.694 0.591", "O -0.320 -0.998 -1.552", "O -0.422 1.533 -1.025", "O -0.911 1.023 1.384", "O -0.960 -1.415 0.944", "O 1.558 -1.848 1.061", "Zr -2.250 2.134 0.054", "O -2.950 0.365 -0.954", "Zr -2.250 -0.441 2.382", "Zr -2.134 -0.454 -2.648", "O 2.174 -2.096 -1.640", "Zr 2.665 -0.429 2.255", "Hf 0.143 2.600 2.393", "O 0.893 -0.966 3.299", "Hf 0.368 2.438 -2.646", "Hf 0.269 -2.756 2.366", "Zr -2.149 -2.941 0.066", "Zr 2.914 2.310 0.066", "Hf 0.384 -2.717 -2.628", "O -0.864 0.895 -3.670"]}, "notes_on_the_results": {"doubts": ["Deep in A the defect shifted 1 of the rows beside it by over a third of a reversal.", "Deep in B the defect shifted 1 of the rows beside it by over a third of a reversal.", "In 1 of the 9 states, which are marked below, an atom has entered the vacancy's cage of counter-ions or gone over halfway to its site, or lies over 1.8 Å off the clean wall's path. Their energies include that hop, so no binding, barrier or difference between the domains is given that would rest on them.", "In 2 of the 6 relaxed structures, which are marked below, a host atom lies over 1 Å from its place in the clean cell, so the defect has changed its form there. Any value that rests on them includes that change, which in so narrow a cell can take in a whole layer of oxygen. Such a layer can be half reversed, so the wall's stated distances are then only nominal, a lower form at one place may have been refused as another's, and one step's barrier isn't like for like with other defects'.", "Deep in B the search also found a form that is 0.61 eV lower in r²SCAN+rVV10. It isn't counted, since an atom had hopped or too much of the host had moved, so the form that is counted is only metastable.", "Band 3 has more humps than its images resolve, so a lower form or path may have been missed.", "Band 2 has a well on its way. Between its images the highest climbs, upwards and downwards, are 0.67 and 1.30 eV in r²SCAN+rVV10, while the other values count only its top and its ends.", "Band 3 has a well on its way. Between its images the highest climbs, upwards and downwards, are 1.03 and 0.55 eV in r²SCAN+rVV10, while the other values count only its top and its ends."]}, "run_times": ["r²SCAN+rVV10 relaxation of the unit cell in our DFT code, with starts or steps proposed by the learned potential PET-MAD, and its Berry phases (12 atoms): 55 s on 8 vCPUs (AMD EPYC).", "r²SCAN+rVV10 relaxations and elastic bands of a clean wall in our DFT code, with starts or steps proposed by the learned potential PET-MAD (84 atoms): 2,424 s on 8 vCPUs (AMD EPYC).", "r²SCAN+rVV10 single points in our DFT code, with a search for lower electronic states (84 atoms): 437 s on 8 vCPUs (AMD EPYC).", "r²SCAN+rVV10 relaxations and elastic bands of the clean wall in the defect's cell, in our DFT code, with starts or steps proposed by the learned potential PET-MAD (168 atoms): 2,375 s on 16 vCPUs (AMD EPYC).", "r²SCAN+rVV10 relaxations of the defect with the wall at one place, in our DFT code, with starts or steps proposed by the learned potential PET-MAD, 6 runs (167 atoms): 254 to 813 s each on 16 vCPUs (AMD EPYC).", "r²SCAN+rVV10 relaxations in our DFT code, where the defect's forms at the wall's places differed, from each other's, 2 runs (167 atoms): 3,037 to 5,030 s each on 16 vCPUs (Intel Xeon).", "a search by the learned potential PET-MAD for forms of the defect with one anion moved far, and r²SCAN+rVV10 relaxations in our DFT code of any low ones, 6 runs (167 atoms): 138 to 663 s each on 16 vCPUs (AMD EPYC, Intel Xeon, Intel Xeon 6975P-C, Intel Xeon Platinum 8488C).", "r²SCAN+rVV10 elastic bands of one step of the wall, in our DFT code, with starts or steps proposed by the learned potential PET-MAD, 3 runs (167 atoms): 2,684 to 5,071 s each on 16 vCPUs (Intel Xeon).", "r²SCAN+rVV10 single points in our DFT code, with a search for lower electronic states, 2 runs (167 to 168 atoms): 890 to 5,050 s each on 16 vCPUs (AMD EPYC, Intel Xeon).", "r²SCAN relaxation of the unit cell in our DFT code, with starts or steps proposed by the learned potential PET-MAD, and its Berry phases (12 atoms): 61 s on 8 vCPUs (AMD EPYC).", "r²SCAN single points in our DFT code, with a search for lower electronic states, 2 runs (167 to 168 atoms): 510 to 4,286 s each on 16 vCPUs (AMD EPYC, Intel Xeon).", "PBEsol relaxation of the unit cell in our DFT code, with starts or steps proposed by the learned potential PET-MAD, and its Berry phases (12 atoms): 62 s on 8 vCPUs (AMD EPYC).", "PBEsol single points in our DFT code, with a search for lower electronic states, 2 runs (167 to 168 atoms): 117 to 352 s each on 16 vCPUs (AMD EPYC, Intel Xeon).", "LDA relaxation of the unit cell in our DFT code, with starts or steps proposed by the learned potential PET-MAD, and its Berry phases (12 atoms): 55 s on 8 vCPUs (AMD EPYC).", "LDA single points in our DFT code, with a search for lower electronic states, 2 runs (167 to 168 atoms): 130 to 196 s each on 16 vCPUs (AMD EPYC, AMD EPYC 9R45).", "HSE06 relaxation of the unit cell in our DFT code, with starts or steps proposed by the learned potential PET-MAD (12 atoms): 60 s on 8 vCPUs (AMD EPYC).", "HSE06 single points in our DFT code, with a search for lower electronic states (168 atoms): 93 s on one H200.", "HSE06 single points in our DFT code, with a search for lower electronic states (167 atoms): 6,627 s on 16 vCPUs (AMD EPYC)."]}